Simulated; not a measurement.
{"formula": "IrPt2Sb6", "space_group": "P-31m", "property": "Mössbauer parameters", "of": {"nucleus": "121Sb"}, "method": {"name": "r²SCAN", "program": "dft", "known_error": "In our tests its isomer shifts missed 16 measured ones by 0.5 mm/s on average, and its quadrupole couplings missed 83 measured ones of various elements, three of them Sb's, by 10% in the median."}, "notes": ["The parameters are for atoms at rest. Velocities are for the γ ray of 37.13 keV. The coupling is eQVzz, for the ground level's tabulated quadrupole moment Q of −543 mb (Stone, IAEA, INDC(NDS)-0833, 2021).", "The isomer shift is against InSb, from the density at the nucleus by a straight line that is fitted to the measured shifts of 16 sites. In our tests that line put InSb itself at +0.47 mm/s, and not at zero. How well it ranks similar crystals hasn't been tested.", "Spin–orbit coupling is left out, which can move the gradients at and beside Ir, Pt and Sb. In our tests it moved some heavy elements' by next to nothing, and Bi's in Bi₂Se₃ by over half."], "structure": {"cell": {"a": 6.84, "c": 5.234}, "sites": [["Ir", "1a", 0, 0, 0], ["Pt", "2d", "1/3", "2/3", 0.5], ["Sb", "6k", 0.3525, 0, 0.2222]], "relaxed_in": "r²SCAN", "starting_structure": "a calculated one from the Alexandria database"}, "values": {"sites": {"Sb": {"isomer_shift_mm_per_s": -0.3, "quadrupole_coupling_mm_per_s": -6.47, "Vzz_1e21_V_per_m2": 14.8, "asymmetry": 0.38, "Vzz_axis": "at 70° to its shortest bond (to Pt)"}}}, "ground_state": {"method": "r²SCAN", "program": "dft", "energy_above_hull_meV_per_atom": 108, "magnetic_order": "none"}, "notes_on_the_results": {"notes": ["By Löwdin's projections, Sb's valence shell holds 1.72 s and 3.27 p electrons, of which the p orbital along the axis of Vzz holds 1.01 electrons, and the two across it 1.13 each on average. These counts move charge from anions to cations, so they compare only between sites with like neighbours, and to about 0.03 electron. In our tests an imbalance of under 0.2 electron followed the gradient poorly. In a few test crystals an s electron was worth about −19 mm/s of shift, and a p electron +1."]}, "run_times": {"this_property": ["r²SCAN single point with electric field gradients, 2 runs (9 atoms): 21 s (1,200 k-points) and 32 s (2,304 k-points) on 16 vCPUs (Intel Xeon).", "r²SCAN single point (9 atoms, 640 k-points): 58 s on 4 vCPUs (Intel Xeon).", "Together these used 18 vCPU-minutes."]}}